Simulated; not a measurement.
{"formula": "Ir4Pt", "space_group": "I4/m", "property": "Bader charges", "method": {"name": "r²SCAN, with Bader's analysis of the density", "program": "our DFT code", "known_error": "In our tests on over 100 crystals, our DFT code's and VASP's mean charges of an element differed by 0.01 e in the median, and by about 0.3 e at most, in perchlorates, where our DFT code's match a calculation with all the electrons."}, "notes": ["A Bader charge is not an oxidation state: in a salt it's usually smaller, and in an alloy it also counts how the atoms share the space.", "Our own script averages the atoms' charges, and gives any maximum of the density on a bond between two like atoms of a non-metal or metalloid to those atoms.", "Electrons between the atoms, as in an electride, count as an atom's unless the density has a maximum there.", "The values leave out spin–orbit coupling."], "structure": {"cell": {"a": 6.109, "c": 3.86}, "sites": [["Ir", "8h", 0.1974, 0.4024, 0], ["Pt", "2a", 0, 0, 0]], "relaxed_in": "r²SCAN", "starting_structure": "a calculated one from the Alexandria database"}, "values": {"mean_charges_e": {"Ir": 0.04, "Pt": -0.15}, "mean_basin_volumes_Å3": {"Ir": 14.3, "Pt": 14.6}}, "ground_state": {"method": "r²SCAN", "program": "our DFT code", "energy_above_hull_meV_per_atom": 51, "magnetic_order": "none"}, "run_times": {"this_property": ["Our DFT code, r²SCAN single point with Bader charges (5 atoms, 1,215 k-points): 15 s on 4 vCPUs (AMD EPYC)."]}}